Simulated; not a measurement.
{"formula": "Ga4HCl6", "space_group": "Pmn2_1", "property": "effective masses", "method": {"name": "r²SCAN+rVV10 without spin–orbit coupling or phonons, as the bare bands' conductivity masses, averaged over each edge's carriers at 300 K", "program": "The DFT code and BoltzTraP2 26.3.1", "known_error": "We have no test on bands as narrow as its holes', whose masses depend strongly on the functional, and whose real carriers often hop as small polarons, while in our tests the electrons' masses of 12 semiconductors were 8% off HSE06's."}, "notes": ["A carrier's mass is the harmonic mean over directions.", "The distance to the next band is the least at one k-point, among the states within 0.1 eV of the edge.", "Spin–orbit coupling splits a degenerate valence top, and can make the holes' density-of-states mass lighter.", "Coordinates of k are in the reciprocal axes of the conventional cell.", "The remaining notes are on the crystal's structure and ground state.", "The gap of a halide in r²SCAN+rVV10 is typically 25 to 35% too narrow, by our tests."], "values": {"electron_mass_mₑ": 0.93, "electron_masses_by_direction_mₑ": {"along a": 0.74, "along c": 1.0, "along b": 1.1}, "electron_density_of_states_mass_mₑ": 2.0, "effective_density_of_conduction_states_at_300_K_per_cm3": 7.3e+19, "conduction_bottom_at": "near k = (0, 0.28, 0.21)", "distance_to_the_next_conduction_band_eV": 0.01, "hole_mass_mₑ": 4.0, "hole_masses_by_direction_mₑ": {"along c": 1.7, "along a": 10, "along b": 20}, "hole_density_of_states_mass_mₑ": 5.9, "effective_density_of_valence_states_at_300_K_per_cm3": 3.6e+20, "valence_top_at": "zone-boundary point k = (0.5, 0.5, 0.5)", "distance_to_the_next_valence_band_eV": 0.0}, "structure": {"cell": {"a": 14.084, "b": 9.263, "c": 7.969}, "sites": [["Ga", "2a", 0, 0.015, 0], ["Ga", "2a", 0, 0.074, 0.2929], ["Ga", "2a", 0, 0.4299, 0.032], ["Ga", "2a", 0, 0.75, 0.6188], ["Ga", "4b", 0.227, 0.1749, 0.6888], ["Ga", "4b", 0.2264, 0.4044, 0.3006], ["H", "4b", 0.2197, 0.3338, 0.4755], ["Cl", "2a", 0, 0.1813, 0.7973], ["Cl", "2a", 0, 0.2983, 0.3872], ["Cl", "4b", 0.1247, 0.9709, 0.4261], ["Cl", "4b", 0.124, 0.8778, 0.9172], ["Cl", "4b", 0.1288, 0.5118, 0.7375], ["Cl", "4b", 0.1361, 0.601, 0.2663], ["Cl", "4b", 0.1914, 0.2587, 0.0888]], "relaxed_in": "r²SCAN+rVV10", "starting_structure": "a calculated one from the Materials Project"}, "ground_state": {"method": "r²SCAN+rVV10", "program": "dft", "energy_above_hull_meV_per_atom": 35, "magnetic_order": "none"}, "notes_on_the_results": {"notes": ["Two bands meet at the valence top, to within 5 meV."]}, "run_times": {"this_property": ["r²SCAN+rVV10 single point with band energies, 6 runs (44 atoms, 12 k-points): from 11 s (bands at 2 k-points) to 5.6 min (bands at 320 k-points) on 16 vCPUs (AMD EPYC), summing to 17 min.", "BoltzTraP2, band interpolation and Boltzmann transport (44 atoms, 10 bands, 377 irreducible k-points): 3 s on 4 vCPUs (Intel Xeon).", "Together these used 4.7 vCPU-hours."]}}